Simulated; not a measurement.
{"film": "NiAl", "face": "NiAl(110)", "precursor": "Ni(acac)2", "co_reactants": ["Al(N(CH3)2)3", "H2"], "abbreviations": {"Hacac": "acetylacetone (enol), C5H8O2", "acac": "acetylacetonate, C5H7O2"}, "about": "A calculated cycle of thermal atomic layer deposition (ALD), in growth on one face of the film itself, so it says nothing of nucleation on another material. Its values are calculated, and use a measurement only where they say so. The precursor and the process may never have been tried, and volatility wasn't calculated. * marks an adsorbed species, (g) a gas and (s) a solid. Formulas show which atoms are joined, and no multiple bonds.", "caveat": "In rev-vdW-DF2's tests of this slab with Cl, CO and an adatom, a finer k-mesh than the energies' moved an energy of adsorption by up to 0.02 eV (1.2%), a wider cell (where the site was the same) by 0.01 eV (1.1%), and more held layers by 0.04 eV (2.9%), where the percentages are of those energies' mean size.", "series": ["Thermal ALD on NiAl(110) with Al(N(CH3)2)3 and then H2, in which the metal's precursor changes", "Thermal ALD on NiAl(110) from Ni(acac)2, in which the co-reactant changes", "Thermal ALD from Ni(acac)2 and Al(N(CH3)2)3 and then H2, in which the film or its face changes"], "conditions": "Ni(acac)2 at 10 Pa for 2 s, then Al(N(CH3)2)3 at 100 Pa for 10 s, then H2 at 100 Pa for 10 s, each followed by 5 s in vacuum. Single Al(N(CH3)2)3 units are in equilibrium with larger molecules, which are taken to land as such units with no barrier.", "method": {"slab": "The slab was cut from the crystal at rev-vdW-DF2's lattice (a = 2.881 Å), and is 6.2 Å thick, with its lowest 50% of atoms held and Al and Ni outermost. In rev-vdW-DF2 it had the lowest surface energy of 8 endings of 5 low-index faces that aren't polar, each in its smallest cell, at chemical potentials midway between those of the film's equilibria with its two neighbouring solids.", "dft": "Plane-wave PAW DFT in our DFT code. Each adsorbed fragment and each step was calculated alone on a slab about 11 to 14 Å wide. Learned potentials proposed poses and paths, and rev-vdW-DF2 gave the structures and the adsorbates' harmonic vibrations. r²SCAN+rVV10, optB88-vdW and RPBE are single points on those. optB88-vdW is close kin to rev-vdW-DF2, so their agreement shows little. RPBE has no dispersion, and can leave a molecule unbound on those structures, which acts as a false barrier to its landing, so its kinetics means little for bulky precursors.", "network": "The steps were listed by rule: the loss of each ligand, the scissions of small fragments, chosen transfers of H and of ligands, and the ways to volatile products. A step outside that list may be faster. A metal complex or silane that any of our cycles doses is taken only in the pose in which it lands, even where a step makes it on the face. Some have a form that is lower by 0.2 to about 2 eV, so such a step can be far too slow. A larger ligand breaks down only by the one or two routes that a rough search with the learned potential PET-MAD found easiest, and takes H in one order. That choice matters: for one Ru precursor, adding other cycles' carbon fragments cut the growth 7 to 600 times, and the precursor's own deposition thousands of times. The co-reactant by itself runs on all this cycle's steps, which depend on the precursor's ligands, so its own deposit, and whether growth counts as self-limited, can differ greatly between cycles on one face.", "rates": "Harmonic transition-state theory, on the adsorbates' own modes less a saddle's lowest, with those under 50 cm⁻¹ raised to that, and ideal gases with their full entropy. There's no tunnelling, and equivalent paths count once. Diffusion and a molecule's landing in its adsorbed state are assumed to have no barrier. An atom joins or leaves a solid, with no barrier, as a bare adatom. On a flat face a lone one usually lies well above the solid, so the last ligand may leave more easily at a real step or island. A metal atom can also do so with one of the face's O, as at a kink, and in a further run with one halogen. Either can give etching, which may or may not be real. Where DFT's layers of a compound film's own elements, or of Al or Zn, gather into islands, atoms also pass straight between those and the solids, which can speed etching as well as growth, though a step's values are a lone adatom's. Other atoms first have to leave theirs.", "simulation": "Our own mean-field rate equations, with 15 sites a nm² and nothing fitted to measurements, ran from the clean face for up to 100 cycles. Residues can go on building up for thousands, so even a growth that isn't marked as still changing may later fall, or stop. By-products never return, one with a metal, Si or B but no C or H leaves no faster than its vapour pressure in that functional allows (where it isn't also a reactant, and the calculated solids and 100 Pa of O2 can make it up; RPBE's is often many powers of ten above the others', and can give false etching), and the face keeps its structure. In a cycle, residues stay on top and block the face, and a solid that their chemical potentials favour is only noted. The precursor was also run by itself, on the steps that all its cycles on this face share, and once more with its metal's carbides, nitrides, oxides and phosphides free to grow and one atomic layer of the film within reach. Any carbon of its own can also become graphite, with no barrier, in a third such run, and in no other. In those three its own O, and its N except on a nitride, are crowded as its other fragments are. No other solid has a surface of its own, so the model can miss the growth of an oxide that ends a real window. The cycles ended sooner only where they repeated exactly, or were very slow to integrate. Any others are marked as still changing if their deposit varied by over 5% plus 0.005 atoms a nm² in the last 30, unless they swing. A swing's mean can depend on the time steps. The metal and each calculated compound of the film's two elements can grow, with no barrier to nucleation or to mixing, though a bare metal atom reaches a compound only through its pure solid, and one atomic layer of the earlier film can react in each cycle, or in the whole of a reactant's run by itself. Many windows rest on that depth. Bare foreign adatoms that are under 1e-20 a site name no solid, unless the face also holds islands of them, or bare carbon chains.", "crowding": "A fragment's binding weakens as in DFT's layers of it, or of one with the same two or more atoms other than H, and steeply beyond the densest, which a small cell can make too sharp for a large ligand. Any other, and NH3, is raised by the layer's spreading pressure times its van der Waals footprint, and if it's volatile by at most its binding. Any attraction in DFT's layers is left out, unless single atoms gather into islands. A gas with a calculated vapour pressure counts as volatile above 1e-4 Pa, a sharp switch that can itself start or stop the growth. Only this cycle's own layers lend their curves, so another cycle on this face may crowd the same fragment differently. A molecule that may lie on top of the layer takes almost no room, so one that evaporates slowly can pile up past a layer. A metal complex's saddle is raised as its reactants are, and any other by the mean of its two sides. There are no hydrogen bonds between unlike species, so NH3 and H2O are hindered too much. In 5678 of our rev-vdW-DF2 calculations of a fragment or a saddle in a layer of another, made after this rule was chosen, the mean rise was 0.52 eV, and 0.80 eV by this rule, whose mean error was 0.50 eV (77% of the rises' mean size). 40% of those layers were of O, CO, Cl or F, and 75% on pure metals. A full layer can jam, since a step's products need their whole size in it, which can give a false lack of growth. Growth can be very sensitive to those sizes: making one residue 7% smaller cut one cycle's a hundredfold, and giving fragments that differ only in H their own sizes, in place of one, moved some onsets by over 200 K, in several functionals alike. The model also assumes that H crowds only H, that bare metal atoms crowd only each other, that a co-reactant's own O, N, halogen, Si, B, Al or Zn species crowd only each other (but for O beside a halide or oxide precursor), and that all the rest crowd each other. In DFT's layers those groups do crowd each other. The assumption stands in for a real layer's defects and for reactions on top of it, so the groups' amounts can add up to more than a real face holds. One further run has a single group. Where a layer was calculated in two cells, and its lone fragment binds more strongly in the wider one than in the narrower, that gain is left out, as is any smaller repulsion."}, "checks_against_measurements": ["This model missed our pass mark against published processes (70% of each outcome right, and temperatures within 50 K, better than guessing their median and 75% in order). So did an earlier version, whose cases guided its changes. It ran at its own doses, on flat faces, and is fitted to no case, but wasn't built blind to any. Growth counted, self-limited or not, at any temperature that the paper tried, unless one foreign solid stayed favoured. The figures are rev-vdW-DF2's. Its new cases are too few for a pass. Of 6 processes that grew the metal, it grew it in 3, but all of those are just old cases with one more dose. In 6 that grew an oxide or a nitride, it grew no metal, but nothing else either. For 7 precursors, its temperatures of decomposition were a mean 219 K from the published ones (42% of the absolute temperature; +162 K with its sign), or 120 K (23%; +40 K) if their carbon can become graphite, against 85 K for guessing their median. Many of the published ones are only upper bounds, and one is disputed. On the old cases, which are no test of the changes, it grew the metal in 19 of the 24 that did (RPBE in 4, and rev-vdW-DF2 in 2 if every adsorbate crowds every other), and wrongly in 3 of the 11 that didn't. It was off by 78 K (16%; +58 K) in 18 lowest reported temperatures of growth, against 47 K for guessing, and by 267 K (50%; +255 K) in 8 of decomposition, or 126 K (24%; +37 K) with graphite, against 86 K. Temperatures outside 50 to 650 °C count as those ends, and without graphite 9 of the 15 precursors didn't decompose below 650 °C. Most of the processes that grew the metal burn the ligands of Ru, Rh or Ir, and none confirms the model's growth from a chloride, or of a silicide or an aluminide.", "Against the tabulated enthalpies of 26 whole reactions of 12 precursors (halides, carbonyls and RuO₄), for each molecule of precursor, the mean absolute error was 1.57 eV (47% of the mean size) in rev-vdW-DF2, 1.59 (47%) in r²SCAN+rVV10, 1.94 (57%) in optB88-vdW and 1.76 (52%) in RPBE. Every one was too far uphill in every method, so the methods' spread doesn't show this error. VASP repeated three of them in all but RPBE, and was a further 0.05 to 0.36 eV uphill (2% to 13% of the error). In rev-vdW-DF2, 93 differences between them of over 0.3 eV (5.1 on average) were 15% off, and 95% had the right sign. So rev-vdW-DF2 missed our pass mark (0.5 eV and 15%). For 3 that burn two precursors' ligands, the mean absolute error was 5.53 eV (8.9% of the mean size) in rev-vdW-DF2, 4.46 (7.1%) in r²SCAN+rVV10, 5.67 (9.1%) in optB88-vdW and 4.88 (7.8%) in RPBE. So rev-vdW-DF2 missed our pass mark (the same).", "Against 15 barriers of small molecules on Ru, Rh, Ir and NiAl, derived from measurements (three are those of functionals that match molecular beams, one of them RPBE), the mean absolute error was 0.41 eV (46% of the mean size) in rev-vdW-DF2, 0.50 (55%) in r²SCAN+rVV10, 0.35 (39%) in optB88-vdW and 0.16 (18%) in RPBE. On average rev-vdW-DF2 put the 7 from the gas 0.56 eV (77%) too low, the 5 splittings on the surface 0.29 eV (31%) too low and the 3 recombinations 0.28 eV (22%) too high. In rev-vdW-DF2, 29 differences between them of over 0.2 eV (0.87 on average) were 58% off, and 86% had the right sign. So rev-vdW-DF2 missed our pass mark (0.2 eV and 25%, with differences under 50% off and 85% right in sign). RPBE met it. Trends between faces are barely tested. No measured case had a halogen, a precursor or a large ligand, or was on Mo or a silicide.", "Against 9 binding energies of H, O and small molecules on Ru, Rh and Ir, derived from measurements, the mean absolute error was 0.33 eV (29% of the mean size) in rev-vdW-DF2, 0.49 (43%) in r²SCAN+rVV10, 0.33 (29%) in optB88-vdW and 0.29 (25%) in RPBE. In rev-vdW-DF2, all of them were too strong. RPBE's error is mostly that of NH₃ and two alkanes, which it binds too weakly or not at all. In rev-vdW-DF2, 7 differences between them of over 0.2 eV (0.61 on average) were 25% off, and 100% had the right sign. So rev-vdW-DF2 missed our pass mark (0.2 eV and 25%, with differences under 50% off and 85% right in sign). Trends between faces are barely tested. No measured case had a halogen, a precursor or a large ligand, or was on Mo or a compound."], "this_network": {"fragments": 95, "steps": {"with a saddle": 143, "with no saddle on their lowest proposed path": 3, "with an estimated top": 1, "dropped, since a fragment of theirs falls apart by itself": 1}, "layers": 20}, "how_steps_are_given": "Each functional's list is the reaction energy and the barrier (electronic, in eV), and log10 of the rate constant per second at 200, 300 and 400 °C. All are for the bare face, and count from reactants that lie apart, so crowding changes them. A rate is the constant times each reactant's coverage, and a landing's is for one site at its dose's pressure. The bonds and the prefactor are rev-vdW-DF2's, and the prefactor goes with the electronic barrier at 300 °C. The lists of fastest steps rank only scissions, chosen transfers and desorption, and not additions or most other reverse steps, which may be faster.", "cycle": {"simulation": "rev-vdW-DF2's at 325 °C", "outcome": "self-limited growth, with solid Al2O3 favoured", "its last cycle's balance for each Ni atom, to two figures, without traces but with side reactions, which an endless supply of gas can make huge": "Ni(acac)2(g) + 3.9 [Al(N(CH3)2)3]2(g) → 0.011 Ni3Al4(s) + 0.95 NiAl(s) + 2 Al(N(CH3)2)2(acac)(g) + 4.5 Al(N(CH3)2)3(g) + 0.31 AlH(N(CH3)2)2(g) + 0.17 HN(CH3)2(g) + 5.2 CH3NCH2(g) + 2.4 H2(g)", "route": "One closed route along that cycle's net flows, for one unit of NiAl. Others run beside it, so its net reaction needn't be the balance. On balance this route takes up no H2.", "net": {"reaction": "Ni(acac)2(g) + 3/2 [Al(N(CH3)2)3]2(g) → NiAl(s) + 2 Al(N(CH3)2)2(acac)(g) + 5 CH3NCH2(g) + 5/2 H2(g)", "electronic energy, and free energy at 200, 300 and 400 °C with each gas at 1 bar, in eV": {"rev-vdW-DF2": [4.6, -1.86, -3.0, -4.14], "r²SCAN+rVV10": [5.49, -0.97, -2.11, -3.25], "optB88-vdW": [4.96, -1.49, -2.63, -3.77], "RPBE": [2.12, -4.34, -5.48, -6.62]}, "agreement": "The functionals agree on the sign at 300 °C, where they differ by up to 3.37 eV, or 102% of its mean size.", "by_other_methods": {"about": "Enthalpy at 298 K, partly from measurement. The gases and the solid's free atoms are in each method, in Gaussians, with rev-vdW-DF2's vibrations. The atoms condense by their elements' measured enthalpies of sublimation (CRC Handbook, 2000), and a compound forms from its elements in rev-vdW-DF2. It has no spin–orbit coupling, whose lowering of a heavy atom would put deposition further downhill. No rate or simulation uses it. Against the tabulated enthalpies of 12 reductions of gaseous halides and oxides by H₂, the mean absolute error was 0.46 eV (20% of the mean size) in ωB97M-V, 0.55 (23%) in ωB97M(2) and 0.35 (15%) in CCSD(T). So ωB97M-V missed our pass mark (0.5 eV and 15%). On the 26 reactions by which the slabs' methods were checked, the mean absolute error was 0.72 eV (21% of the mean size) in ωB97M-V, 0.85 (25%) in ωB97M(2) and 0.32 (9.4%) in CCSD(T). On the 3 that burn ligands, the mean absolute error was 1.68 eV (2.7% of the mean size) in ωB97M-V, 1.68 (2.7%) in ωB97M(2) and 0.32 (2.1%) in CCSD(T) (on the 1 that gave a value). No scored case had Rh or Ir. The double hybrid ωB97M(2) can break down on Ni and Co complexes: it gives 4.0 eV for Ni(CO)4 → Ni + 4 CO, over twice CCSD(T)'s 1.9. No scored case had Co.", "enthalpy_at_25_°C_eV": {"ωB97M-V": 4.3, "ωB97M(2)": 4.92}}}, "doses": [{"dose": "Ni(acac)2", "sum": "Ni3Al4(s) + Ni(acac)2(g) + 2 Al(N(CH3)2)2* → 4 NiAl(s) + 2 Al(N(CH3)2)2(acac)(g)", "steps": [{"step": "Ni(acac)2(g) → Ni(acac)2*", "rev-vdW-DF2": [-1.77, 0.0, 3.7, 3.7, 3.6], "r²SCAN+rVV10": [-2.35, 0.0, 3.7, 3.7, 3.6], "optB88-vdW": [-2.03, 0.0, 3.7, 3.7, 3.6], "RPBE": [0.06, 0.06, -2.0, -1.8, -1.6]}, {"step": "Ni(acac)2* → Ni(acac)* + acac*", "note": "Its lowest proposed path had no saddle. Any further barrier is the height of a pose on that path over the lowest one.", "rev-vdW-DF2": [-0.66, 0.27, 10.7, 11.3, 11.7], "r²SCAN+rVV10": [-0.26, 0.33, 10.1, 10.8, 11.2], "optB88-vdW": [-0.64, 0.24, 11.0, 11.5, 11.9], "RPBE": [-0.87, 0.38, 9.5, 10.3, 10.8], "log10_prefactor": 13.6}, {"step": "Ni(acac)* → Ni* + acac*", "rev-vdW-DF2": [0.27, 6.1, 7.3, 8.2], "r²SCAN+rVV10": [0.62, 1.03, 2.3, 4.2, 5.5], "optB88-vdW": [0.2, 0.6, 6.9, 7.9, 8.7], "RPBE": [0.46, 0.93, 3.3, 5.0, 6.2], "bonds_at_the_saddle": "Ni–O 2.27 Å", "log10_prefactor": 13.2}, {"step": "Al(N(CH3)2)2* + acac* → Al(N(CH3)2)2(acac)*", "times": "2", "rev-vdW-DF2": [-0.59, 0.61, 5.8, 7.0, 7.8], "r²SCAN+rVV10": [-0.58, 0.69, 5.1, 6.3, 7.2], "optB88-vdW": [-0.63, 0.58, 6.2, 7.3, 8.1], "RPBE": [-0.53, 0.79, 4.0, 5.4, 6.5], "bonds_at_the_saddle": "Al–O 3.56 Å", "log10_prefactor": 12.4}, {"step": "Al(N(CH3)2)2(acac)* → Al(N(CH3)2)2(acac)(g)", "times": "2", "rev-vdW-DF2": [2.07, 2.07, -0.6, 3.0, 5.5], "r²SCAN+rVV10": [2.25, 2.25, -2.5, 1.5, 4.2], "optB88-vdW": [2.23, 2.23, -2.3, 1.6, 4.4], "RPBE": [0.08, 0.08, 13.0, 13.1, 13.1], "log10_prefactor": 21.2}, {"step": "Ni3Al4(s) → 3 NiAl(s) + Al*", "reaction_energy_eV": {"r²SCAN+rVV10": 0.77, "optB88-vdW": 0.71, "RPBE": 0.78}}, {"step": "Ni* → Ni(s)", "reaction_energy_eV": {"rev-vdW-DF2": -0.96, "r²SCAN+rVV10": -1.2, "optB88-vdW": -0.92, "RPBE": -0.87}}, {"step": "1/3 Ni(s) + Al* → 1/3 NiAl3(s)", "times": "3", "reaction_energy_eV": {"rev-vdW-DF2": -0.74, "r²SCAN+rVV10": -0.82, "optB88-vdW": -0.7, "RPBE": -0.86}}, {"step": "1/2 NiAl3(s) → 1/2 NiAl(s) + Al*", "times": "2", "reaction_energy_eV": {"rev-vdW-DF2": 0.36, "r²SCAN+rVV10": 0.42, "optB88-vdW": 0.33, "RPBE": 0.49}}]}, {"dose": "Al(N(CH3)2)3", "sum": "3 NiAl(s) + 3/2 [Al(N(CH3)2)3]2(g) → Ni3Al4(s) + 2 Al(N(CH3)2)2* + 5 CH3NCH2(g) + 5/2 H2(g)", "steps": [{"step": "[Al(N(CH3)2)3]2(g) → 2 Al(N(CH3)2)3*", "times": "3/2", "rev-vdW-DF2": [-3.24, 0.0, 4.7, 4.6, 4.3], "r²SCAN+rVV10": [-3.41, 0.0, 4.7, 4.6, 4.5], "optB88-vdW": [-3.35, 0.0, 4.7, 4.6, 4.5], "RPBE": [-0.65, 0.0, -1.6, -4.1, -5.7]}, {"step": "Al(N(CH3)2)3* → Al(N(CH3)2)2* + N(CH3)2*", "times": "3", "rev-vdW-DF2": [0.36, 0.69, 6.1, 7.3, 8.2], "r²SCAN+rVV10": [0.35, 0.75, 5.5, 6.8, 7.8], "optB88-vdW": [0.44, 0.71, 5.8, 7.1, 8.0], "RPBE": [0.41, 0.64, 6.6, 7.7, 8.6], "bonds_at_the_saddle": "Al–N 2.85 Å", "log10_prefactor": 13.4}, {"step": "Al(N(CH3)2)2* → Al(N(CH3)2)* + N(CH3)2*", "rev-vdW-DF2": [0.81, 1.09, 2.5, 4.5, 5.9], "r²SCAN+rVV10": [0.84, 1.1, 2.4, 4.4, 5.8], "optB88-vdW": [0.83, 1.11, 2.3, 4.3, 5.7], "RPBE": [0.53, 0.93, 4.3, 5.9, 7.1], "bonds_at_the_saddle": "Al–N 2.89 Å", "log10_prefactor": 14.1}, {"step": "Al(N(CH3)2)* → Al* + N(CH3)2*", "rev-vdW-DF2": [1.0, 1.24, -0.8, 1.5, 3.1], "r²SCAN+rVV10": [1.23, 1.51, -3.6, -0.9, 1.0], "optB88-vdW": [0.96, 1.19, -0.3, 1.9, 3.4], "RPBE": [1.53, 1.66, -5.3, -2.3, -0.1], "bonds_at_the_saddle": "Al–N 4.00 Å", "log10_prefactor": 12.4}, {"step": "N(CH3)2* → CH3NCH2* + H*", "times": "5", "rev-vdW-DF2": [0.19, 0.82, 5.2, 6.5, 7.4], "r²SCAN+rVV10": [0.04, 0.73, 6.2, 7.3, 8.1], "optB88-vdW": [0.27, 0.93, 4.0, 5.5, 6.6], "RPBE": [0.37, 0.99, 3.4, 5.0, 6.2], "bonds_at_the_saddle": "C–H 1.56 Å", "log10_prefactor": 13.7}, {"step": "CH3NCH2* → CH3NCH2(g)", "times": "5", "rev-vdW-DF2": [1.15, 1.15, 6.4, 8.4, 9.7], "r²SCAN+rVV10": [1.3, 1.3, 4.7, 7.0, 8.6], "optB88-vdW": [1.18, 1.18, 6.0, 8.1, 9.5], "RPBE": [0.16, 0.16, 13.0, 13.1, 13.1], "log10_prefactor": 18.4}, {"step": "2 H* → H2*", "times": "5/2", "note": "Its top is the highest of several saddles.", "rev-vdW-DF2": [0.57, 0.78, 5.4, 6.9, 7.9], "r²SCAN+rVV10": [0.86, 0.87, 4.4, 6.1, 7.3], "optB88-vdW": [0.44, 0.78, 5.5, 7.0, 8.0], "RPBE": [0.36, 0.74, 5.8, 7.3, 8.3], "bonds_at_the_saddle": "H–H 1.26 Å", "log10_prefactor": 13.8}, {"step": "H2* → H2(g)", "times": "5/2", "rev-vdW-DF2": [0.04, 0.04, 11.8, 11.7, 11.6], "r²SCAN+rVV10": [0.04, 0.04, 11.8, 11.7, 11.6], "optB88-vdW": [0.05, 0.05, 11.6, 11.6, 11.5], "RPBE": [-0.01, 0.0, 12.3, 12.1, 11.9], "log10_prefactor": 12.0}, {"step": "3 NiAl(s) + Al* → Ni3Al4(s)", "reaction_energy_eV": {"r²SCAN+rVV10": -0.77, "optB88-vdW": -0.71, "RPBE": -0.78}}]}]}, "competing_reactions": {"fastest_steps_of_each_reactant_and_ligand": {"Ni(acac)2*": [{"step": "Ni(acac)2* → Ni(acac)* + acac*", "values": "as above"}, {"step": "Ni(acac)2* + H* → Ni(acac)* + Hacac*", "note": "Its top isn't a converged saddle, but is held where a learned potential's was.", "rev-vdW-DF2": [0.13, 0.79, 2.8, 4.5, 5.7], "r²SCAN+rVV10": [0.53, 1.47, -4.4, -1.4, 0.6], "optB88-vdW": [0.3, 0.83, 2.4, 4.1, 5.4], "RPBE": [0.54, 1.06, -0.1, 2.1, 3.6], "log10_prefactor": 11.5}, {"step": "Ni(acac)2* → Ni(acac)2(g)", "rev-vdW-DF2": [1.77, 1.77, -0.8, 2.4, 4.6], "r²SCAN+rVV10": [2.35, 2.35, -6.9, -2.7, 0.3], "optB88-vdW": [2.03, 2.03, -3.6, 0.1, 2.6], "RPBE": [-0.06, 0.0, 13.0, 13.1, 13.1], "log10_prefactor": 17.9}], "Al(N(CH3)2)3*": [{"step": "Al(N(CH3)2)3* → Al(N(CH3)2)2* + N(CH3)2*", "values": "as above"}, {"step": "Al(N(CH3)2)3* → Al(N(CH3)2)3(g)", "rev-vdW-DF2": [2.57, 2.57, -7.3, -2.6, 0.6], "r²SCAN+rVV10": [2.76, 2.76, -9.3, -4.3, -0.9], "optB88-vdW": [2.69, 2.69, -8.6, -3.7, -0.4], "RPBE": [0.75, 0.75, 12.1, 13.1, 13.1], "log10_prefactor": 19.9}], "H2*": [{"step": "H2* → H2(g)", "values": "as above"}, {"step": "H2* → 2 H*", "note": "Its top is the highest of several saddles.", "rev-vdW-DF2": [-0.57, 0.21, 8.8, 9.0, 9.2], "r²SCAN+rVV10": [-0.86, 0.01, 10.9, 10.8, 10.7], "optB88-vdW": [-0.44, 0.33, 7.5, 8.0, 8.3], "RPBE": [-0.36, 0.38, 6.9, 7.5, 7.9], "bonds_at_the_saddle": "H–H 1.26 Å", "log10_prefactor": 10.9}], "acac*": [{"step": "acac* → CH3C(O)CC(CH3)O* + H*", "rev-vdW-DF2": [-0.05, 0.6, 7.0, 7.9, 8.5], "r²SCAN+rVV10": [-0.19, 0.53, 7.8, 8.5, 9.1], "optB88-vdW": [0.07, 0.75, 5.4, 6.6, 7.4], "RPBE": [0.21, 0.84, 4.4, 5.8, 6.7], "bonds_at_the_saddle": "C–H 1.59 Å", "log10_prefactor": 13.2}, {"step": "acac* → CH3CCHC(CH3)O* + O*", "rev-vdW-DF2": [-0.13, 0.59, 5.8, 6.7, 7.4], "r²SCAN+rVV10": [-0.24, 0.52, 6.5, 7.3, 7.9], "optB88-vdW": [-0.11, 0.58, 5.9, 6.9, 7.5], "RPBE": [0.7, 1.25, -1.3, 0.9, 2.5], "bonds_at_the_saddle": "C–O 2.04 Å", "log10_prefactor": 11.9}], "N(CH3)2*": [{"step": "N(CH3)2* → CH3NCH2* + H*", "values": "as above"}]}, "the_precursor_alone": {"about": "One dose and purge of the precursor on the clean face at 400 °C, in rev-vdW-DF2's simulation.", "gases_given_off_less_taken_up_per_nm2": {"H2(g)": 4.3, "CH3CCH(g)": 1.5, "Ni(acac)2(g)": -1.4, "CH3CCC(CH3)O(g)": 0.63, "C2H2(g)": 0.22}, "left_on_each_nm2": {"O*": 5.0, "C2*": 1.3}, "one_of_its_routes": "3/2 NiAl(s) + Ni(acac)2(g) → 1/2 Ni5Al3(s) + 2 CH3CCC(CH3)O(g) + H2(g) + 2 O*", "steps": [{"step": "Ni(acac)2(g) → Ni(acac)2*", "values": "as above"}, {"step": "Ni(acac)2* → Ni(acac)* + acac*", "values": "as above"}, {"step": "Ni(acac)* → Ni* + acac*", "values": "as above"}, {"step": "acac* → CH3C(O)CC(CH3)O* + H*", "times": "2", "values": "as above"}, {"step": "CH3C(O)CC(CH3)O* → CH3CCC(CH3)O* + O*", "times": "2", "rev-vdW-DF2": [-0.26, 0.65, 6.2, 7.3, 8.1], "r²SCAN+rVV10": [-0.39, 0.66, 6.2, 7.3, 8.1], "optB88-vdW": [-0.27, 0.68, 6.0, 7.1, 7.9], "RPBE": [0.07, 0.99, 2.7, 4.4, 5.6], "bonds_at_the_saddle": "C–O 1.81 Å", "log10_prefactor": 13.1}, {"step": "CH3CCC(CH3)O* → CH3CCC(CH3)O(g)", "times": "2", "rev-vdW-DF2": [2.66, 2.66, -8.1, -3.3, 0.1], "r²SCAN+rVV10": [2.99, 2.99, -11.6, -6.1, -2.3], "optB88-vdW": [2.63, 2.63, -7.7, -3.0, 0.4], "RPBE": [1.26, 1.26, 6.9, 9.1, 10.7], "log10_prefactor": 20.2}, {"step": "2 H* → H2*", "values": "as above"}, {"step": "H2* → H2(g)", "values": "as above"}, {"step": "Ni* → Ni(s)", "values": "as above"}, {"step": "5/2 NiAl(s) → 1/2 Ni5Al3(s) + Al*", "times": "3/5", "reaction_energy_eV": {"rev-vdW-DF2": 1.19, "r²SCAN+rVV10": 1.42, "optB88-vdW": 1.12, "RPBE": 1.33}}, {"step": "2/3 Ni(s) + Al* → 1/3 Ni2Al3(s)", "times": "3/2", "reaction_energy_eV": {"rev-vdW-DF2": -1.22, "r²SCAN+rVV10": -1.33, "optB88-vdW": -1.2, "RPBE": -1.33}}, {"step": "5/9 Ni2Al3(s) → 2/9 Ni5Al3(s) + Al*", "times": "9/10", "reaction_energy_eV": {"rev-vdW-DF2": 0.91, "r²SCAN+rVV10": 1.05, "optB88-vdW": 0.9, "RPBE": 1.02}}]}, "by_thermodynamics": {"about": "Each reactant's most favourable overall reaction by itself or with the film, whatever its rate, among the calculated solids and this network's gases, by rev-vdW-DF2's free energy at 300 °C.", "Ni(acac)2": {"reaction": "49/6 NiAl(s) + Ni(acac)2(g) → 11/6 Ni5Al3(s) + 4/3 Al2O3(s) + 13/2 C(s) + 7/2 CH4(g)", "electronic energy, and free energy at 200, 300 and 400 °C with each gas at 1 bar, in eV": {"rev-vdW-DF2": [-14.04, -14.95, -15.09, -15.22], "r²SCAN+rVV10": [-14.56, -15.47, -15.61, -15.74], "optB88-vdW": [-14.87, -15.79, -15.92, -16.05], "RPBE": [-11.12, -12.04, -12.17, -12.3]}, "agreement": "The functionals agree on the sign at 300 °C, where they differ by up to 3.75 eV, or 26% of its mean size."}, "Al(N(CH3)2)3": {"reaction": "10 NiAl(s) + [Al(N(CH3)2)3]2(g) → 2 Ni5Al3(s) + 6 AlN(s) + 3 C(s) + 9 CH4(g)", "electronic energy, and free energy at 200, 300 and 400 °C with each gas at 1 bar, in eV": {"rev-vdW-DF2": [-14.63, -19.82, -20.74, -21.63], "r²SCAN+rVV10": [-15.45, -20.65, -21.56, -22.46], "optB88-vdW": [-15.64, -20.83, -21.74, -22.64], "RPBE": [-13.9, -19.09, -20.0, -20.9]}, "agreement": "The functionals agree on the sign at 300 °C, where they differ by up to 1.74 eV, or 8% of its mean size."}, "H2": "none"}, "decomposition_in_the_gas": {"method": "Single points in Gaussian bases in our DFT code, on PBE0-D3(BJ) structures, for the single steps that a search with the learned potential OrbMol-v2 found likeliest. Saddles have transition-state theory's rates, and bonds that break without one a ceiling, from rejoining at every collision. The rates are for 10 Pa of the vapour in 100 Pa of N2, and are forward ones alone, so less is lost where the products rejoin. Surfaces, chains and routes of several steps aren't counted, and can be far faster. Against 5 measured rates of silanes' and aluminium alkyls' eliminations at high pressure, the rates were off by a mean factor of 18.1 in ωB97M-V, 19.8 in PBE0-D3(BJ) and 86.0 in r²SCAN-D4. As free-energy barriers, in ωB97M-V, 8 differences between them of over 0.2 eV (0.68 on average) were 29% off, and 100% had the right sign. So ωB97M-V missed our pass mark (tenfold, with differences under 50% off and 85% right in sign). No transition metal's rate was checked, nor the slowing at low pressure. These rates aren't in the simulation.", "Ni(acac)2": {"fastest_at_400_°C": "Ni(acac)2 → Ni(acac)(CH3) + CH3C(O)CHCO", "doubts": ["Some of these results are doubtful; see the notes after them."], "log10 of a ceiling on the calculated channels' forward rate per second at 200, 300 and 400 °C": {"ωB97M-V": [-10.2, -6.0, -3.0], "PBE0-D3(BJ)": [-9.4, -5.3, -2.4], "r²SCAN-D4": [-10.0, -4.3, -0.3], "ωB97M(2)": [-12.4, -6.2, -1.9], "CCSD(T)": [-10.5, -4.7, -0.6]}, "notes_on_the_results": {"doubts": ["The fastest channel, Ni(acac)2 → Ni(acac)(CH3) + CH3C(O)CHCO, needs a change of spin, so its real rate may be lower by many powers of ten.", "ωB97M-V's barrier of Ni(acac)2 → Ni(acac)(CH3) + CH3C(O)CHCO is 31 kJ/mol above CCSD(T)'s 192 (both electronic), so the main value is unsure."]}}, "Al(N(CH3)2)3": {"fastest_at_400_°C": "Al(N(CH3)2)3 → AlH(N(CH3)2)2 + CH3NCH2", "doubts": ["These are the rates of the route through single Al(N(CH3)2)3 alone, and neither the vapour's rate nor a ceiling on it: at 300 °C it's mostly oligomers, which may decompose far faster by themselves.", "Some of these results are doubtful; see the notes after them."], "log10 of the calculated channels' forward rate per second at 200, 300 and 400 °C": {"ωB97M-V": [-10.5, -5.0, -1.2], "PBE0-D3(BJ)": [-9.6, -4.3, -0.5], "r²SCAN-D4": [-8.3, -3.2, 0.4], "ωB97M(2)": [-10.5, -5.0, -1.2], "CCSD(T)": [-10.8, -5.3, -1.4]}, "notes_on_the_results": {"doubts": ["The splitting of Al2(N(CH3)2)6 isn't counted as decomposition. In ωB97M-V, under 0.1% of the formula units in 10 Pa are single Al(N(CH3)2)3 at 100 °C, and 16.8% at 400 °C. The total lacks their reactions with each other, and the oligomers' own channels."]}}, "H2": {"fastest_at_400_°C": "H2 → 2 H", "log10 of a ceiling on the calculated channels' forward rate per second at 200, 300 and 400 °C": {"ωB97M-V": [-39.8, -31.6, -25.8], "PBE0-D3(BJ)": [-38.0, -30.1, -24.5], "r²SCAN-D4": [-39.4, -31.3, -25.6], "ωB97M(2)": [-39.8, -31.6, -25.8], "CCSD(T)": [-40.2, -31.9, -26.1]}}}}, "simulated_growth": {"about": "Simulated every 25 °C. Growth is the metal's atoms a nm² in the last cycle, and counts from 0.15. It's unlimited, as in chemical vapour deposition, if it's over 30 or if a dose of the precursor by itself still deposits over a quarter as much after 200 to 1,900 s of it, on the shared steps, which lack any traps or routes that this cycle's add. That deposit may then still be changing, by tenfold or more. What one reactant deposits otherwise is named at about that share, and etching is a net loss of the metal. Such rates assume an endless supply of gas. Self-limited growth needn't be saturated, since the cycle may clear the residues that stop a reactant by itself. A window is where growth is self-limited, the metal's share of the deposit is within 9 at.% of the film's, the precursor doesn't go on depositing with its residues, and no foreign solid is named. One is named only if it's favoured at the end of every dose (in unlimited growth, of the precursor's), among the elements and the incomplete set of compounds, nearly all binary, that were calculated. The face also has to hold over one atom a nm² of each of its foreign elements, even if only in whole ligands, so a solid may be favoured within a window too. Of several, the one that gains most for each of its atoms is named, though another may be more stable. Where the cycles swing, and no solid passes that test in all of them, one that passes it in over half of them is named. Wherever growth passed those tests as self-limited, up to five cycles were also run with the precursor's dose 100 times as long, and likewise with that of any co-reactant with Al or Zn. The precursor's part of a deposit is its metal, and that co-reactant's is all the rest. Unless that part was then under 4.5 atoms a nm², or under 7.5 times the usual growth, whole runs followed with the dose 10 and 100 times as long, and one that swings gives its mean. A rise from one length to the next is steep if each usual dose's length adds over 0.15 atoms a nm², and over a quarter of the usual growth. Growth doesn't count as self-limited where that part passes 45 atoms a nm² (80 for the precursor on a metal, with a co-reactant of Si or B, or with one of Al or Zn where the precursor alone deposits under 0.15) with or after a steep rise, even if it then levels off. Where the hundredfold dose gave under 45, but over 13.5 and over 22.5 times the usual growth, a dose 1,000 times as long was run too, which counts only if its own rise is steep. All those runs start from the clean face, which a longer dose can poison sooner, so a rise can be missed. The amounts are given up to 400 °C, and not for the further runs. All four functionals put every checked deposition from a halide, a carbonyl or RuO4 too far uphill, by about half of its enthalpy's mean size, so a lack of growth, or etching, may be false even where they agree.", "doubt": "The precursor's carbon has no sink in the model's main runs, so any that stays shuts the face, and limits the growth by assumption. A lack of deposition by the precursor alone, or a window's upper end, is therefore no sign that it's stable. In the other limit, if its carbon can also become graphite with no barrier, which may be too easy, the precursor alone still stops up to 650 °C in rev-vdW-DF2. Other residues, or fragments that don't reach bare C, can still shut the face, so that is no sign of stability either. Near or below the simulated amounts of O*, DFT's layers rebuild the face or react, so their saturation is unsure, and a real face may go on reacting.", "rev-vdW-DF2": {"outcomes": {"50 to 300 °C": "no growth of NiAl, with solid Al2O3 favoured", "325 °C": "self-limited growth, with solid Al2O3 favoured", "350 °C": "growth, with solid Al2O3 favoured; the co-reactant by itself, from the clean face, goes on depositing its own metal", "375 to 450 °C": "growth, off the film's composition, with solid Al2O3 favoured; the co-reactant by itself, from the clean face, goes on depositing its own metal", "475 °C": "growth, off the film's composition, with solid Al2O3 favoured; a dose converts or removes nearly all of the main solid within reach, so the amounts may depend on that assumed depth; the co-reactant by itself, from the clean face, goes on depositing its own metal", "500 to 600 °C": "growth, off the film's composition, with solid Al2O3 favoured; the co-reactant by itself, from the clean face, goes on depositing its own metal", "625 to 650 °C": "the cycles deposit an excess of the co-reactant's metal, off the film's composition; the co-reactant by itself, from the clean face, goes on depositing its own metal"}, "°C": [100, 150, 200, 250, 300, 350, 400], "Ni in a cycle": [0, 0.022, 0.043, 0.098, 0.14, 0.22, 0.61], "Al in a cycle": [0, 0, 0, 0, 0.036, 0.24, 0.91], "Ni from the precursor alone, with no sink for its carbon": [0, 0.018, 0, 0, 0, 0, 0], "Ni from the precursor alone, if its residues can form solids, and its carbon graphite, with no barrier": [0, 0.019, 0, 0, 0, 0, 0], "atoms from Al(N(CH3)2)3 alone, in one dose after a long exposure of the clean face": [0, 0.028, 0.029, 0.023, 0.0053, 12, 240], "still_changing_in_the_last_cycle": "150 and 275 °C", "earlier_cycles_that_did_grow_where_the_last_doesn't,_if_ten_or_more": {"150 °C": 22, "175 °C": 25, "200 °C": 22, "225 °C": 14, "250 °C": 21, "275 °C": 14}, "where_the_layer_swings_from_cycle_to_cycle_so_that_the_last_ones'_mean_is_given": "450 and 550 to 600 °C", "C left in broken ligands by its first dose": [11, 9.0, 7.5, 5.0, 5.5, 5.7, 5.9], "at_300_°C_where_the_cycles_give_no_growth": {"left_on_each_nm2": {"O*": 8.8, "Al(N(CH3)2)2*": 0.88, "Al(N(CH3)2)*": 0.23}}}, "r²SCAN+rVV10": {"outcomes": {"50 to 400 °C": "no growth of NiAl, with solid Al2O3 favoured", "425 °C": "self-limited growth, off the film's composition, with solid Al2O3 favoured", "450 °C": "self-limited growth, with solid Al2O3 favoured", "475 °C": "self-limited growth, off the film's composition, with solid Al2O3 favoured", "500 to 575 °C": "growth, off the film's composition, with solid Al2O3 favoured; the deposit rises steeply with a longer dose of Al(N(CH3)2)3, to several layers", "600 to 650 °C": "the cycles deposit an excess of the co-reactant's metal, off the film's composition, with solid Al2O3 favoured"}, "°C": [100, 150, 200, 250, 300, 350, 400], "Ni in a cycle": [0, 0.011, 0, 0, 0.005, 0.027, 0.11], "Al in a cycle": [0, 0, 0, 0, 0, 0.059, 0.16], "Ni from the precursor alone, with no sink for its carbon": [0, 0, 0, 0, 0, 0, 0], "Ni from the precursor alone, if its residues can form solids, and its carbon graphite, with no barrier": [0, 0, 0, 0, 0.027, 0, 0], "still_changing_in_the_last_cycle": "150 °C", "earlier_cycles_that_did_grow_where_the_last_doesn't,_if_ten_or_more": {"200 °C": 10, "225 °C": 11, "250 °C": 17, "275 °C": 23, "300 °C": 34, "325 °C": 33, "350 °C": 30, "375 °C": 27, "400 °C": 25}, "where_the_layer_swings_from_cycle_to_cycle_so_that_the_last_ones'_mean_is_given": "550 to 575 °C", "C left in broken ligands by its first dose": [9.8, 11, 9.9, 7.3, 7.7, 7.6, 7.4], "at_400_°C_where_the_cycles_give_no_growth": {"left_on_each_nm2": {"O*": 13, "Al*": 11, "Al(N(CH3)2)*": 4.1}, "most_limiting_step": "OH* + H* → H2O*, in the dose and purge of H2. Its barrier on the bare face is 1.21 eV. Made ten times faster both ways, it raises the growth a few cycles later from 0.11 to 0.68, the most of 28 tried that pile up no residue. Over the last 20 of 200 more cycles the mean growth is 0.81 with that haste, and 0.11 without."}}, "optB88-vdW": {"outcomes": {"50 to 350 °C": "no growth of NiAl, with solid Al2O3 favoured", "375 °C": "no growth of NiAl, with solid Al2O3 favoured; the co-reactant by itself, from the clean face, goes on depositing its own metal", "400 to 550 °C": "growth, with solid Al2O3 favoured; the co-reactant by itself, from the clean face, goes on depositing its own metal", "575 to 650 °C": "growth, off the film's composition, with solid Al2O3 favoured; the co-reactant by itself, from the clean face, goes on depositing its own metal"}, "°C": [100, 150, 200, 250, 300, 350, 400], "Ni in a cycle": [0, 0, 0, 0.0095, 0.034, 0.11, 0.18], "Al in a cycle": [0, 0, 0, 0, 0, 0.0055, 0.19], "Ni from the precursor alone, with no sink for its carbon": [0, 0.011, 0, 0, 0, 0, 0], "Ni from the precursor alone, if its residues can form solids, and its carbon graphite, with no barrier": [0, 0.017, 0, 0, 0, 0.0084, 0], "atoms from Al(N(CH3)2)3 alone, in one dose after a long exposure of the clean face": [0.015, 0.0056, 0.029, 0.027, 0.024, 0.0073, 220], "still_changing_in_the_last_cycle": "325 to 400 °C", "earlier_cycles_that_did_grow_where_the_last_doesn't,_if_ten_or_more": {"250 °C": 10, "275 °C": 11, "300 °C": 10}, "C left in broken ligands by its first dose": [9.8, 9.5, 7.4, 5.0, 6.0, 6.9, 7.1], "at_375_°C_where_the_cycles_give_no_growth": {"left_on_each_nm2": {"O*": 12, "Al(N(CH3)2)2*": 0.22, "Al(N(CH3)2)*": 0.13, "Ni*": 0.075}}}, "RPBE": {"outcomes": {"50 to 175 °C": "no growth of NiAl", "200 to 225 °C": "no growth of NiAl, with solid C favoured", "250 to 275 °C": "no growth of NiAl, with solid AlN favoured", "300 to 325 °C": "no growth of NiAl, with solid C favoured", "350 to 450 °C": "no growth of NiAl", "475 to 500 °C": "no growth of NiAl; the co-reactant by itself, from the clean face, goes on depositing its own metal", "525 °C": "no growth of NiAl, with solid Al2O3 favoured; the co-reactant by itself, from the clean face, goes on depositing its own metal", "550 to 650 °C": "the cycles deposit an excess of the co-reactant's metal; the co-reactant by itself, from the clean face, goes on depositing its own metal"}, "°C": [100, 150, 200, 250, 300, 350, 400], "Ni in a cycle": [0, 0, 0, 0, 0, 0, 0], "Al in a cycle": [0, 0, 0, 0, 0, 0, 0], "Ni from the precursor alone, with no sink for its carbon": [0, 0, 0, 0, 0, 0, 0], "Ni from the precursor alone, if its residues can form solids, and its carbon graphite, with no barrier": [0, 0, 0, 0, 0, 0, 0], "still_changing_in_the_last_cycle": "475 °C", "C left in broken ligands by its first dose": [0, 0, 0, 0, 0, 0, 0], "at_400_°C_where_the_cycles_give_no_growth": {"left_on_each_nm2": {"Al*": 4.5, "O*": 0.58}, "most_limiting_step": "The face is still slowly filling with O, of which the doses remove less than they bring."}}, "rev-vdW-DF2, if every adsorbate crowds every other": {"50 °C": "no growth of NiAl, with solid Al2O3 favoured", "75 to 100 °C": "no growth of NiAl, with solid C favoured", "125 to 525 °C": "no growth of NiAl, with solid Al2O3 favoured", "550 to 650 °C": "self-limited growth, off the film's composition, with solid Al2O3 favoured"}}, "one_simulated_cycle": {"about": "Cycle 100 of rev-vdW-DF2's simulation at 325 °C, on each nm². Only the largest amounts are given.", "doses": [{"dose": "Ni(acac)2", "gases_given_off_less_taken_up": {"Al(N(CH3)2)2(acac)(g)": 0.2, "Ni(acac)2(g)": -0.18, "Al(N(CH3)2)3(g)": 0.02}, "left_after_its_purge": {"O*": 8.7, "Al(N(CH3)2)*": 0.62, "Al(N(CH3)2)2*": 0.34, "Al(N(CH3)2)(acac)*": 0.15}, "change_in_solids": {"NiAl(s)": 0.39, "Ni3Al4(s)": -0.049, "Ni2Al3(s)": -0.04}}, {"dose": "Al(N(CH3)2)3", "gases_given_off_less_taken_up": {"CH3NCH2(g)": 0.92, "[Al(N(CH3)2)3]2(g)": -0.69, "Al(N(CH3)2)3(g)": 0.68, "H2(g)": 0.43, "Al(N(CH3)2)2(acac)(g)": 0.15, "AlH(N(CH3)2)2(g)": 0.054}, "left_after_its_purge": {"O*": 8.7, "Al(N(CH3)2)2*": 0.75, "Al(N(CH3)2)*": 0.72, "Al*": 0.06}, "change_in_solids": {"NiAl(s)": -0.17, "Ni3Al4(s)": 0.04, "Ni2Al3(s)": 0.032}}, {"dose": "H2", "gases_given_off_less_taken_up": {"Al(N(CH3)2)3(g)": 0.1, "HN(CH3)2(g)": 0.029, "H2(g)": -0.016}, "left_after_its_purge": {"O*": 8.7, "Al(N(CH3)2)*": 0.76, "Al(N(CH3)2)2*": 0.57, "Al*": 0.085}, "change_in_solids": {"NiAl(s)": -0.051}}]}, "simulated_window_up_to_400_°C": {"rev-vdW-DF2": "none", "r²SCAN+rVV10": "none", "optB88-vdW": "none", "RPBE": "none", "agreement": "No functional has one.", "rev-vdW-DF2, if every adsorbate crowds every other": "none", "self-limited growth, without the window's other conditions": {"rev-vdW-DF2": "325 °C", "r²SCAN+rVV10": "none", "optB88-vdW": "none", "RPBE": "none"}}}